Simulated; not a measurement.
{"formula": "YNi2Al", "space_group": "Pmmn", "property": "electric field gradients and quadrupole couplings", "method": {"name": "r²SCAN", "program": "our DFT code", "known_error": "In our tests on 74 crystals, 83 quadrupole couplings of various elements lay typically 10% from the measured ones, and within 25% four times in five, though small ones can be far off."}, "notes": ["The gradients are for atoms at rest. Vzz is the tensor's principal value of largest size. A coupling is the size of eQVzz/h, for the isotope's tabulated quadrupole moment Q (Stone, IAEA, INDC(NDS)-0833, 2021).", "The gradient at Ni is less sure than the known error says. In our repeats of gradients over 0.3 × 10²¹ V/m² that passed our other checks, our DFT code's and VASP's sizes differed by over a quarter at 17 of 48 sites of Ni and 12 of 44 of Ir, against 4% of all others."], "caution": "Some of these results are doubtful; see the notes after them.", "values": {"sites": {"Y": {"Vzz_1e21_V_per_m2": -7.05, "asymmetry": 0.46}, "Ni": {"Vzz_1e21_V_per_m2": 4.57, "asymmetry": 0.25, "isotope": "61Ni", "quadrupole_coupling_size_MHz": 17.9, "highest_NQR_line_MHz": 9.04}, "Al": {"Vzz_1e21_V_per_m2": 3.03, "asymmetry": 0.4, "Vzz_axis": "along c", "isotope": "27Al", "quadrupole_coupling_size_MHz": 10.7, "highest_NQR_line_MHz": 3.12}}}, "structure": {"origin_choice": 2, "cell": {"a": 4.126, "b": 6.331, "c": 5.111}, "sites": [["Y", "2a", 0.25, 0.25, 0.1524], ["Ni", "4e", 0.25, 0.0521, 0.6369], ["Al", "2b", 0.25, 0.75, 0.3448]], "relaxed_in": "r²SCAN", "starting_structure": "a calculated one from the Alexandria database"}, "ground_state": {"method": "r²SCAN", "program": "our DFT code", "energy_above_hull_meV_per_atom": 37, "magnetic_order": "none"}, "notes_on_the_results": {"notes": ["By Löwdin's projections, Al's p orbital along the axis of Vzz holds 0.85 electrons, and the two across it 0.92 each on average. These counts move charge from anions to cations, so they compare only between sites with like neighbours, and to about 0.03 electron. In our tests an imbalance of under 0.2 electron followed the gradient poorly.", "At Y and Ni, a coarser mesh of k-points may change the gradient by up to a quarter, or by 0.04 × 10²¹ V/m² where it is small.", "The remaining notes are on the crystal's structure and ground state.", "Another structure of this formula, one built by analogy with a form of YPd₂Al, in space group P6_3/mmc, lies 32 meV per atom below the crystal."]}, "run_times": {"this_property": ["Our DFT code, r²SCAN single point with electric field gradients, 2 runs (8 atoms): 13 s (2,772 k-points) and 26 s (1,386 k-points) on 16 vCPUs.", "Our DFT code, r²SCAN single point (8 atoms, 648 k-points): 58 s on 4 vCPUs (Intel Xeon).", "Together these used 14 vCPU-minutes."]}}